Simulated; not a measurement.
{"formula": "Y4RhIn3", "space_group": "P4/mmm", "property": "magnetic ground state among collinear orders", "method": {"name": "r²SCAN", "program": "dft", "known_error": "On metals with no moment on V to Ni or in an f shell in our tests, it told rightly whether a magnet has a net moment or is an antiferromagnet in 4 of 7, gave moments to 7 of 18 that have no magnetic order, and made weak magnets' moments several times too large. Its competing phases and elements may have used any of our builds. Put on one zero, their energies agreed within 0.13 meV per atom in nine of ten, but about one magnetic run in fifty ended in another state."}, "notes": ["The moments are spins alone, and a site's is that within a sphere whose radius is about 0.4 of its atom's shortest bond.", "A label such as Y2 counts that element's sites, in the structure's order."], "caution": "Some of these results are doubtful; see the notes after them.", "values": {"magnetic_order": "antiferromagnetic", "kind_of_order_is_decided_in_this_method": false, "net_moment_μB_per_formula_unit": 0.0, "site_moments_μB": {"Y2": [0.18, -0.18]}, "list_of_orders": [{"order": "spins opposed in all of the Y2–Y2 pairs at 4.39 Å and none at 12.20 Å", "energy_meV_per_magnetic_atom": -0.1}, {"order": "the ground state's order (spins opposed in all of the Y2–Y2 pairs at 4.39 Å and all at 12.20 Å)", "energy_meV_per_magnetic_atom": -0.1}, {"order": "parallel spins", "energy_meV_per_magnetic_atom": 0}, {"order": "spins opposed in none of the Y2–Y2 pairs at 4.39 Å and all at 12.20 Å", "energy_meV_per_magnetic_atom": 0.2}]}, "structure": {"cell": {"a": 3.462, "c": 16.586}, "sites": [["Y", "2g", 0, 0, 0.101], ["Y", "2g", 0, 0, 0.3678], ["Rh", "1c", 0.5, 0.5, 0], ["In", "1d", 0.5, 0.5, 0.5], ["In", "2h", 0.5, 0.5, 0.237]], "relaxed_in": "r²SCAN", "starting_structure": "a calculated one from the Alexandria database"}, "ground_state": {"method": "r²SCAN", "program": "dft", "energy_above_hull_meV_per_atom": 50}, "notes_on_the_results": {"notes": ["By their coarse meshes of k-points, the list's energies can be several meV off.", "The magnetic order is undecided, since the lowest states are too close to rank with confidence. One of them has a net moment of 0.5 μB per formula unit, and the values are for another. Spins are parallel out to 3.46 Å, and opposed in all of the Y2–Y2 pairs at 4.39 Å and in none at 4.90 Å. The spins form alternating (001) layers, 4.4 to 12.2 Å apart. DFT often gives a metal weak moments that the real one lacks, so this one's may not be real.", "This is the lowest state found from 13 collinear starts. The list's distances and energies, per magnetic atom, are from rougher runs with fewer k-points, on the structure relaxed from parallel spins. With the full k-points, and relaxed only where that promised a gain, this state lies 1.6 meV per magnetic atom below parallel spins. Relaxing this order promised next to no gain, so its structure is the one to which the parallel start relaxed. The list leaves out the state without moments, which lies at +13.0. The atoms that count as magnetic here are half of the Y."]}}